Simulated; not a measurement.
{"formula": "Pd2CuGa", "space_group": "I4/mmm", "property": "plasma frequency and Fermi velocity", "method": {"name": "r²SCAN", "program": "The DFT code and BoltzTraP2 26.3.1", "known_error": "In our tests on 28 metals, its plasma frequencies missed the measured ones by 13% in the median and were mostly too high, most of all in the magnets Fe and FeSn, at 1.7 and 2.6 times the measured."}, "notes": ["BoltzTraP2 interpolated the bands from 330 irreducible k-points. The sums over the Fermi surface are at 300 K, without spin–orbit coupling. The plasma frequency is Drude's, unscreened. All electrons are taken to have one mean free path λ, which isn't calculated. Correlations that make electrons heavier are left out."], "values": {"plasma_frequency_eV": 7.09, "rms_fermi_velocity_1e5_m_per_s": 10.7, "resistivity_times_mean_free_path_1e-16_ohm_m2": 10.6, "lowest_plasma_frequency_eV": 6.08, "highest_plasma_frequency_eV": 8.77, "resistivity_times_mean_free_path_along_best_axis_1e-16_ohm_m2": 7.12, "resistivity_times_mean_free_path_along_worst_axis_1e-16_ohm_m2": 14.1}, "structure": {"cell": {"a": 4.019, "c": 6.783}, "sites": [["Pd", "4d", 0, 0.5, 0.25], ["Cu", "2a", 0, 0, 0], ["Ga", "2b", 0, 0, 0.5]], "relaxed_in": "r²SCAN", "starting_structure": "a calculated one from the Open Quantum Materials Database"}, "ground_state": {"method": "r²SCAN", "program": "dft", "energy_above_hull_meV_per_atom": 0, "magnetic_order": "none"}, "notes_on_the_results": {"notes": ["The plasma frequency is 6.08 eV in the ab plane and 8.77 along c, with a root mean square of 7.09. On their own k-mesh, these sums have 0.23 states per eV and atom at the Fermi level.", "The resistivity times λ is 14.1 × 10⁻¹⁶ Ω m² in the ab plane and 7.12 along c, with a harmonic mean of 10.6."]}, "run_times": {"this_property": ["r²SCAN single point with band energies, 3 runs (4 atoms, 800 k-points): from 10 s (bands at 163 k-points) to 13 s (bands at 330 k-points) on 4 vCPUs (AMD EPYC), summing to 34 s.", "BoltzTraP2, band interpolation and Boltzmann transport, 2 runs (4 atoms, 3 bands): 8 s (163 irreducible k-points) and 8 s (330 irreducible k-points) on 4 vCPUs (Intel Xeon).", "Together these used 3.3 vCPU-minutes."]}}